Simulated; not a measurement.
{"formula": "HfTi2InC", "space_group": "P4/mmm", "property": "relaxed structure and formation energy", "method": {"name": "r²SCAN", "program": "dft", "known_error": "On alloys and other crystals with few anions or none in our tests, it missed measured formation enthalpies by 0.05 eV per atom and volumes by 1.5% on average. Its competing phases and elements may have used any of our builds. Put on one zero, their energies agreed within 0.13 meV per atom in nine of ten, but about one magnetic run in fifty ended in another state."}, "notes": ["A learned potential took the relaxation's first steps, and DFT finished it. No distortion of lower symmetry was looked for, except any that an order of spins or orbitals brings, so the crystal may be unstable against one.", "The values with spin–orbit coupling rest on a further run, with no atom moved and the spins started along c. All the others leave it out.", "The hull is built from a list of measured and predicted phases of these elements, in the same method. Most of those were relaxed by a learned potential and then loosely by DFT, which in a few left the potential's cell as it was.", "In our tests the cohesive energies of 22 transition metals missed by 0.4 eV per atom on average, and a compound carries its elements' errors in proportion.", "The states at the Fermi level are averaged over about 0.1 eV.", "Our list of phases has no other structure of this formula, so none was compared."], "caution": "Some of these results are doubtful; see the notes after them.", "values": {"formation_energy_eV_per_atom": -0.609, "energy_above_hull_meV_per_atom": 42, "cohesive_energy_eV_per_atom": 5.76, "band_gap_eV": 0.0, "states_at_fermi_level_per_eV_per_atom": 0.52, "unenhanced_sommerfeld_coefficient_mJ_per_K2_per_mol_of_atoms": 1.22, "density_g_per_cm3": 8.19, "volume_Å3_per_atom": 16.26, "magnetic_order": "ferrimagnetic", "kind_of_order_is_decided_in_this_method": false, "net_moment_μB_per_formula_unit": 0.43, "formation_energy_with_spin_orbit_eV_per_atom": -0.611, "band_gap_with_spin_orbit_eV": 0.0, "states_at_fermi_level_with_spin_orbit_per_eV_per_atom": 0.52, "dimensions_of_bonding": 3, "is_polar": false, "nearest_neighbours_Å": {"Ti–C": 2.13, "Hf–C": 2.25, "Hf–In": 3.01}, "neighbours": {"Hf": "2 C at 2.25 Å (180° apart), 4 In at 3.01 Å and 8 Ti at 3.09 Å", "Ti": "2 C at 2.13 Å (180° apart), 4 Ti at 3.01 Å, 4 Hf at 3.09 Å and 4 In at 3.09 Å", "In": "4 Hf at 3.01 Å and 8 Ti at 3.09 Å [cuboctahedron]", "C": "4 Ti at 2.13 Å and 2 Hf at 2.25 Å [CTi₄Hf₂ octahedron]"}, "lowest_mixture_of_other_formulas": [{"formula": "Ti3InC", "space_group": "Pm-3m", "share_of_atoms": 0.571, "formation_energy_eV_per_atom": -0.645, "structure_is_from": "the Materials Project"}, {"formula": "Hf2InC", "space_group": "P6_3/mmc", "share_of_atoms": 0.343, "formation_energy_eV_per_atom": -0.819, "structure_is_from": "the Materials Project"}, {"formula": "HfTi2", "space_group": "P6/mmm", "share_of_atoms": 0.086, "formation_energy_eV_per_atom": -0.017, "structure_is_from": "OQMD"}], "energy_above_that_mixture_meV_per_atom": 42}, "structure": {"cell": {"a": 4.252, "c": 4.497}, "sites": [["Hf", "1a", 0, 0, 0], ["Ti", "2e", 0, 0.5, 0.5], ["In", "1c", 0.5, 0.5, 0], ["C", "1b", 0, 0, 0.5]], "relaxed_in": "r²SCAN", "before_relaxation": {"source": "a calculated one from the Alexandria database", "space_group": "P4/mmm", "cell": {"a": 4.278, "c": 4.485}, "sites": [["Hf", "1a", 0, 0, 0], ["Ti", "2e", 0, 0.5, 0.5], ["In", "1c", 0.5, 0.5, 0], ["C", "1b", 0, 0, 0.5]]}}, "notes_on_the_results": {"notes": ["The formation energy is relative to hcp Hf, ω-Ti (lower in r²SCAN than its usual form), tetragonal In and graphite.", "The magnetic order is undecided, since the lowest states are too close to rank with confidence. DFT often gives a metal weak moments that the real one lacks, so this one's may not be real."]}, "run_times": {"relaxation_and_ground_state": ["The learned potential PET-MAD, first guess at the structure, which DFT may not use (5 atoms): 15 s on 4 vCPUs (AMD EPYC).", "r²SCAN single point, 15 runs: from 4 s (5 atoms, 360 k-points, light settings) to 47 s (10 atoms, 216 k-points, spin-polarised, light settings) on 4 vCPUs (AMD EPYC), summing to 4.7 min.", "r²SCAN single point (10 atoms, 512 k-points, spin-polarised): 19 s on 16 vCPUs (AMD EPYC).", "r²SCAN relaxation, 2 runs (5 atoms): 11 s (432 k-points, 5 steps) and 24 s (490 k-points, spin-polarised, 4 steps) on 4 vCPUs (AMD EPYC).", "r²SCAN relaxation, 2 runs (10 atoms, 216 k-points, spin-polarised, 4 steps): 12 to 18 s each on 16 vCPUs (AMD EPYC).", "r²SCAN single point with band energies (10 atoms, 512 k-points, bands at 247 k-points, spin-polarised): 39 s on 16 vCPUs (AMD EPYC).", "r²SCAN single point with density of states (10 atoms, 128 k-points, 1,024-point k-mesh for the density of states, spin-polarised): 18 s on 16 vCPUs (AMD EPYC).", "r²SCAN+SOC single point with density of states (10 atoms, 128 k-points, 1,024-point k-mesh for the density of states): 32 s on 16 vCPUs (AMD EPYC).", "Together these used 59 vCPU-minutes."]}}